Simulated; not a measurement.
{"formula": "K2PdSe10", "space_group": "Pbam", "property": "relaxed structure and ground state", "method": {"name": "PBE0", "program": "dft", "in_general": "The crystal is relaxed with density functional theory in a plane-wave PAW code, using PBE0, a hybrid functional with a quarter of exact exchange, with spin. DFT starts from a learned potential's guess (PET-MAD or PET-OMat) where that lies near the starting structure, and from the starting structure too where the guess goes far. A few collinear magnetic orders are tried wherever a moment survives, and the relaxation keeps the starting symmetry unless such an order lowers it. All this is at 0 K, for perfectly ordered crystals, without zero-point energy, spin–orbit coupling, a Hubbard U or long-range dispersion forces. Here r²SCAN relaxes each crystal first and searches its magnetic orders. PBE0 then relaxes it again on a coarser k-mesh, and its energy is corrected to the usual mesh by the change that r²SCAN shows between the two. In HSE06, where we tested it, that leaves an error of about 2 meV per atom in an insulator, and up to 20 in a metal. Where both functionals give a crystal no moments and a gap of over 0.15 eV, and r²SCAN shows that the coarser mesh displaces its structure, that is corrected in the same way.", "caveats": ["PBE0 is meant for wide gaps. In our tests, those that it put under 5 eV were 0.5 eV too wide on average, though ZnO's and AgCl's were a little too narrow."]}, "values": {"volume_Å3_per_atom": 31.24, "density_g_per_cm3": 3.98, "formation_energy_eV_per_atom": -0.464, "band_gap_eV": 2.54, "least_direct_gap_eV": 2.54, "magnetic_order": "none"}, "structure": {"cell": {"a": 8.594, "b": 16.894, "c": 11.187}, "sites": [["K", "4g", 0.2227, 0.1186, 0], ["K", "4h", 0.2507, 0.3878, 0.5], ["Pd", "4e", 0, 0, 0.2511], ["Se", "4g", 0.1582, 0.4054, 0], ["Se", "4h", 0.1844, 0.1728, 0.5], ["Se", "8i", 0.0307, 0.8568, 0.2298], ["Se", "8i", 0.1604, 0.6452, 0.3328], ["Se", "8i", 0.215, 0.3265, 0.1666], ["Se", "8i", 0.218, 0.5154, 0.2712]], "relaxed_in": "PBE0", "starting_structure": "a measured one from the Crystallography Open Database", "before_relaxation": {"space_group": "Pbam", "cell": {"a": 8.293, "b": 16.432, "c": 10.987}, "sites": [["K", "4g", 0.2224, 0.1256, 0], ["K", "4h", 0.2329, 0.3881, 0.5], ["Pd", "4e", 0, 0, 0.2515], ["Se", "4g", 0.1464, 0.4106, 0], ["Se", "4h", 0.1729, 0.1763, 0.5], ["Se", "8i", 0.0353, 0.8535, 0.2322], ["Se", "8i", 0.1555, 0.6524, 0.3329], ["Se", "8i", 0.1992, 0.3249, 0.1666], ["Se", "8i", 0.2083, 0.5175, 0.2692]]}}, "measured": ["The calculation began from the structure of COD 8107492 (Kim, Zeitschrift für Kristallographie - New Crystal Structures, 2023, doi:10.1515/ncrs-2023-0081)."], "notes_on_the_results": {"notes": ["Relaxed K₂PdSe₁₀: space group Pbam, 52 atoms in the primitive cell, 31.24 Å³ per atom, 3.98 g/cm³", "Neighbours: K1 and K2 have 10 Se at 3.36 to 4.04 Å and 2 Pd at 3.95 to 3.99 Å [more Se from 4.57 Å]. Pd has 4 Se at 2.45 Å [PdSe₄ square]. Se1, Se2, Se4 and Se5 have 2 Se at 2.34 to 2.35 Å (105 to 108° apart) and 2 K at 3.68 to 4.04 Å. Se3 and Se6 have 1 Se at 2.35 Å, 1 Pd at 2.45 Å (Se–Se–Pd 110°) and 2 K at 3.36 to 3.60 Å.", "DFT ends in this structure both from the starting structure and from a learned potential's guess. Those two relaxations were in r²SCAN, from whose result PBE0 went on.", "Formation energy: −0.464 eV per atom, from bcc K (space group Im-3m), fcc Pd (space group Fm-3m, ferromagnetic in the lowest state that our search found in PBE0, unlike the real metal) and trigonal Se (space group P3_121).", "Magnetism: no moments.", "r²SCAN had relaxed the crystal to 30.48 Å³ per atom.", "Band gap (PBE0): 2.54 eV, direct, at Γ. On this structure r²SCAN's gap is 1.21 eV, and direct. PBE0 is meant for wide gaps. In our tests, those that it put under 5 eV were 0.5 eV too wide on average, though ZnO's and AgCl's were a little too narrow."]}, "run_times": {"this_calculation": ["The learned potential PET-MAD, first guess at the structure, which DFT may not use (52 atoms): 24 s on 4 vCPUs (AMD EPYC).", "r²SCAN single point, 4 runs (52 atoms): from 33 s (36 k-points) to 51 s (8 k-points, spin-polarised) on 16 vCPUs, summing to 2.8 min.", "r²SCAN single point (52 atoms, 4 k-points): 31 s on 4 vCPUs (AMD EPYC).", "r²SCAN relaxation, 2 runs (52 atoms): 45 s (4 k-points, 6 steps) and 60 s (8 k-points, 7 steps) on 16 vCPUs.", "PBE0 relaxation (52 atoms, 4 k-points, 7 steps): 5.8 min on 32 vCPUs (AMD EPYC).", "r²SCAN single point with band energies, 2 runs (52 atoms, 8 k-points): 36 s (bands at 4 k-points) and 52 s (bands at 33 k-points) on 16 vCPUs (AMD EPYC).", "PBE0 single point (52 atoms, 4 k-points): 76 s on 32 vCPUs (Intel Xeon).", "Together these used 5.4 vCPU-hours."]}}